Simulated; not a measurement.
{"formula": "TiO2", "space_group": "I4_1/amd", "property": "a dopant's or impurity's charge states, levels and formation energy", "of": {"defect": "Ru on Ti's site"}, "series": ["Guests on Ti's site in TiO2 (I4_1/amd)", "Ru on Ti's site in different crystals"], "results": {"r²SCAN": {"method": {"name": "r²SCAN supercell at one k-point, searched from several starting structures in PBEsol, corrected for its size, and set against HSE06's band edges, with the energies of the states that are stable or nearly so from a larger supercell of 144 atoms", "program": "VASP 6.6.1 for the supercells and the alignment of the band edges, and our DFT code for the host's permittivities, gap in HSE06 and competing phases, with our own scripts for the search, the relaxations and the size correction", "known_error": "As it's run here, against 33 measured levels of 4d and 5d metals on a site (21 in Si or Ge), this method was 0.18 eV off on average, or 14% of the gap (35% at worst), and mostly too high, where guessing mid-gap is 26% off. Any that it didn't find in the gap (5) count as at its edge. That passed our mark. The tests of the method as it's run here weren't blind: the calculation, and our rules for which values count, were refined after results on those cases had been seen, though nothing was fitted to them. Formation energies were checked only for 8 interstitial 3d metals in Si, and were 0.43 eV (16%) from measured ones on average, and mostly too low.", "formation_energies": "They are VASP's, all lowered by 0.05 eV, which is our DFT code's difference from it on single points at a charge of +1, each with its own elements. That is because VASP's PAW files here are lighter. At a charge of +4 the shifted energy still lies about 0.22 eV above our DFT code's."}, "values": {"host_band_gap_in_HSE06_eV": 3.63, "stable_charges": [4, 3, 2, 1, 0, -1, -2], "further_charges_may_be_stable": true, "transition_levels": [{"charges": "+4/+3", "above_valence_band_eV": 0.67, "below_conduction_band_eV": 2.96}, {"charges": "+3/+2", "above_valence_band_eV": 0.98, "below_conduction_band_eV": 2.66}, {"charges": "+2/+1", "above_valence_band_eV": 1.09, "below_conduction_band_eV": 2.54}, {"charges": "+1/0", "above_valence_band_eV": 2.44, "below_conduction_band_eV": 1.19}, {"charges": "0/-1", "above_valence_band_eV": 3.0, "below_conduction_band_eV": 0.63}, {"charges": "-1/-2", "above_valence_band_eV": 3.36, "below_conduction_band_eV": 0.27}], "formation_energy_with_fermi_level_at_valence_band_top_eV": {"+4": -4.13, "+3": -3.46, "+2": -2.48, "+1": -1.39, "0": 1.06, "-1": 4.06, "-2": 7.42}, "formation_energy_with_fermi_level_in_mid_gap_eV": 0.43, "growth_for_these_energies": {"favours_the_defect": "most", "chemical_potentials_from_elements_at_0_K_eV": {"Ru": 0.0, "Ti": -6.41}, "in_equilibrium_with": ["solid RuO₂ from the Materials Project"]}, "unpaired_electrons": {"+4": 0, "+3": 1, "+2": 2, "+1": 3, "0": 2, "-1": 1, "-2": 0}, "capture_of_a_carrier": {"charge_before": 0, "captures": "hole", "zero_phonon_line_eV": 2.44, "relaxation_energy_eV": 0.62, "mean_phonon_energy_meV": 90, "huang_rhys_factor": 6.9, "classical_barrier_to_nonradiative_capture_eV": 1.33, "emission_peak_if_radiative_eV": 1.82, "emission_width_at_300_K_eV": 0.58}}, "bader_charges": {"method": "Bader's partition of r²SCAN's density in our DFT code, on VASP's structures and spins, in units of e. They are usually much smaller than formal charges.", "by_the_cell's_charge": {"+4": {"guest": 2.53, "atom_that_it_replaces": 2.37, "nearest_neighbours": [{"element": "O", "count": 6, "mean_charge": -0.91, "in_the_perfect_crystal": -1.19}]}, "+3": {"guest": 2.44, "atom_that_it_replaces": 2.37, "nearest_neighbours": [{"element": "O", "count": 6, "mean_charge": -0.97, "in_the_perfect_crystal": -1.19}]}, "+2": {"guest": 2.33, "atom_that_it_replaces": 2.37, "nearest_neighbours": [{"element": "O", "count": 6, "mean_charge": -1.03, "in_the_perfect_crystal": -1.19}]}, "+1": {"guest": 2.23, "atom_that_it_replaces": 2.37, "nearest_neighbours": [{"element": "O", "count": 6, "mean_charge": -1.09, "in_the_perfect_crystal": -1.19}]}, "0": {"guest": 2.0, "atom_that_it_replaces": 2.37, "nearest_neighbours": [{"element": "O", "count": 6, "mean_charge": -1.11, "in_the_perfect_crystal": -1.19}]}, "−1": {"guest": 1.72, "atom_that_it_replaces": 2.37, "nearest_neighbours": [{"element": "O", "count": 6, "mean_charge": -1.12, "in_the_perfect_crystal": -1.19}]}, "−2": {"guest": 1.45, "atom_that_it_replaces": 2.37, "nearest_neighbours": [{"element": "O", "count": 6, "mean_charge": -1.13, "in_the_perfect_crystal": -1.19}]}}}, "second_code": {"method": "Our DFT code repeated the stable states in r²SCAN as single points on VASP's structures and spins, with its own PAW files and its own energies of the elements. It then searched each for a lower electronic state, with the spin free and the atoms held. The structures, the band edges, any change in a larger supercell and any hydrogen-like estimate are taken from the first calculation, so those aren't checked.", "levels_above_valence_band": {"(+4/+3)": {"VASP_eV": 0.67, "dft_eV": 0.73, "difference_as_percent_of_the_gap": 1.7}, "(+3/+2)": {"VASP_eV": 0.98, "dft_eV": 1.08, "difference_as_percent_of_the_gap": 2.9}, "(+2/+1)": {"VASP_eV": 1.09, "dft_eV": 1.15, "difference_as_percent_of_the_gap": 1.5}, "(+1/0)": {"VASP_eV": 2.44, "dft_eV": 2.45, "difference_as_percent_of_the_gap": 0.2}, "(0/−1)": {"VASP_eV": 3.0, "dft_eV": 3.02, "difference_as_percent_of_the_gap": 0.7}, "(−1/−2)": {"VASP_eV": 3.36, "dft_eV": 3.39, "difference_as_percent_of_the_gap": 0.7}}, "formation_energy_from_the_elements_in_mid_gap": {"VASP_eV": 6.89, "dft_eV": 6.84, "difference_as_percent": -0.8}, "search_by_charge": {"+4": "It found no state more than 0.05 eV lower.", "+3": "It found no state more than 0.05 eV lower.", "+2": "It found no state more than 0.05 eV lower.", "+1": "It found no state more than 0.05 eV lower.", "0": "It found no state more than 0.05 eV lower.", "−1": "It found no state more than 0.05 eV lower.", "−2": "It found no state more than 0.05 eV lower."}}, "g0w0": {"method": "Our DFT code ran G₀W₀ from r²SCAN, without spin–orbit coupling, on the host's own cell, with a k-mesh of 4×4×4, and on the defect's closed shells, with the supercell's 72 sites and one k-point. A closed shell's quasiparticle gives the level with the atoms held, and our own code corrects that for the cell's size, taking its charge as a point. VASP's energy of the relaxation that follows is added where an electron leaves, and subtracted where one arrives. A level that takes several electrons at once is the mean of its steps. These levels weren't converged in the cell's size or checked against measurements, and a d or f level can depend strongly on the functional from which G₀W₀ starts.", "host's_gap_eV": 3.52, "levels": {"(+4/+3)": {"r²SCAN's_level_as_percent_of_HSE06's_gap": 18, "G₀W₀'s_level_above_its_valence_band_eV": 0.41, "as_percent_of_its_gap": 12, "steps": [{"from_charge": 4, "to_charge": 3, "G₀W₀'s_level_with_the_atoms_held_eV": 1.08, "r²SCAN's_relaxation_energy_eV": 0.63, "change_in_a_larger_supercell_eV": -0.04}]}, "(−1/−2)": {"r²SCAN's_level_as_percent_of_HSE06's_gap": 93, "doubt": "Our DFT code warned of this quasiparticle, or it mixes several of r²SCAN's orbitals.", "G₀W₀'s_level_above_its_valence_band_eV": 3.35, "as_percent_of_its_gap": 95, "steps": [{"from_charge": -2, "to_charge": -1, "G₀W₀'s_level_with_the_atoms_held_eV": 2.59, "r²SCAN's_relaxation_energy_eV": 0.73, "change_in_a_larger_supercell_eV": 0.03}]}}}}, "HSE06": {"method": {"name": "HSE06 supercell at one k-point, with the atoms relaxed from where r²SCAN left them after a search in PBEsol, and also from where the other hybrid did, and corrected for its size, with r²SCAN's changes of energy in a larger supercell of 144 atoms", "program": "Our DFT code, after the semilocal runs in VASP 6.6.1, with our own scripts for the search, the relaxations and the size correction", "known_error": "As it's run here, against 33 measured levels of 4d and 5d metals on a site (21 in Si or Ge), this method was 0.12 eV off on average, or 10% of the gap (32% at worst), and mostly too high, where guessing mid-gap is 26% off. Any that it didn't find in the gap (6) count as at its edge. That passed our mark. The tests of the method as it's run here weren't blind: the calculation, and our rules for which values count, were refined after results on those cases had been seen, though nothing was fitted to them."}, "values": {"host_band_gap_eV": 3.67, "stable_charges": [4, 3, 2, 1, 0, -1, -2], "transition_levels": [{"charges": "+4/+3", "above_valence_band_eV": 0.42, "below_conduction_band_eV": 3.25}, {"charges": "+3/+2", "above_valence_band_eV": 0.87, "below_conduction_band_eV": 2.8}, {"charges": "+2/+1", "above_valence_band_eV": 0.9, "below_conduction_band_eV": 2.77}, {"charges": "+1/0", "above_valence_band_eV": 2.28, "below_conduction_band_eV": 1.39}, {"charges": "0/-1", "above_valence_band_eV": 3.04, "below_conduction_band_eV": 0.63}, {"charges": "-1/-2", "above_valence_band_eV": 3.67, "below_conduction_band_eV": 0.0}], "capture_of_a_carrier": {"charge_before": 0, "captures": "hole", "zero_phonon_line_eV": 2.28, "relaxation_energy_eV": 0.76, "mean_phonon_energy_meV": 90, "huang_rhys_factor": 8.5, "classical_barrier_to_nonradiative_capture_eV": 0.76, "emission_peak_if_radiative_eV": 1.52, "emission_width_at_300_K_eV": 0.63}}}, "DD-RSH-CAM": {"method": {"name": "DD-RSH-CAM supercell at one k-point, with the atoms relaxed from where r²SCAN left them after a search in PBEsol, and also from where the other hybrid did, and corrected for its size, with r²SCAN's changes of energy in a larger supercell of 144 atoms", "program": "Our DFT code, after the semilocal runs in VASP 6.6.1, with our own scripts for the search, the relaxations and the size correction", "known_error": "As it's run here, against 31 measured levels of 4d and 5d metals on a site (21 in Si or Ge), this method was 0.17 eV off on average, or 13% of the gap (32% at worst), and mostly too high, where guessing mid-gap is 25% off. Any that it didn't find in the gap (6) count as at its edge. That passed our mark. It gave no value for 2 more. The tests of the method as it's run here weren't blind: the calculation, and our rules for which values count, were refined after results on those cases had been seen, though nothing was fitted to them."}, "values": {"host_band_gap_eV": 4.66, "stable_charges": [4, 3, 2, 1, 0, -1, -2], "transition_levels": [{"charges": "+4/+3", "above_valence_band_eV": 0.17, "below_conduction_band_eV": 4.49}, {"charges": "+3/+2", "above_valence_band_eV": 1.04, "below_conduction_band_eV": 3.62}, {"charges": "+2/+1", "above_valence_band_eV": 1.24, "below_conduction_band_eV": 3.42}, {"charges": "+1/0", "above_valence_band_eV": 2.67, "below_conduction_band_eV": 1.99}, {"charges": "0/-1", "above_valence_band_eV": 3.54, "below_conduction_band_eV": 1.12}, {"charges": "-1/-2", "above_valence_band_eV": 4.33, "below_conduction_band_eV": 0.33}], "capture_of_a_carrier": {"charge_before": 0, "captures": "hole", "zero_phonon_line_eV": 2.67, "relaxation_energy_eV": 0.83, "mean_phonon_energy_meV": 91, "huang_rhys_factor": 9.1, "classical_barrier_to_nonradiative_capture_eV": 1.01, "emission_peak_if_radiative_eV": 1.84, "emission_width_at_300_K_eV": 0.67}}}}, "agreement": "The functionals r²SCAN, HSE06 and DD-RSH-CAM agree that this defect can turn positive (a donor level) or negative (an acceptor level), and that it is stable at a charge of +4, +3, +2, +1, 0, −1 and −2. A level counts here however deep it is, and needn't dope the crystal. Further charges may be stable in r²SCAN. Of the levels that can be compared, (+4/+3) differs most: r²SCAN, HSE06 and DD-RSH-CAM put it 18%, 11% and 4% of the way up their gaps, and differ by 14% of the gap. These results aren't independent: the hybrids start from r²SCAN's structures and spins, or from each other's, and try no other charge, and r²SCAN takes HSE06's band edges.", "formation_energy_from_the_elements_in_mid_gap": {"about": "The guest comes from its element at 0 K, and any atom that it replaces returns to its own, so no compound limits their chemical potentials. The Fermi level is in the middle of HSE06's gap, and each method has its own lowest charge there. The elements have r²SCAN's structures and magnetic orders in each method, but for weak moments and moves worth under 0.05 eV, and any change that r²SCAN found in a larger supercell is added in each. Unless it's noted otherwise, the r²SCAN and rev-vdW-DF2 values are VASP's, shifted by our DFT code's difference from it on single points in r²SCAN. The HSE06 value comes from the same code and supercells as its levels, with no dispersion forces. The rev-vdW-DF2 value comes from single points in VASP on r²SCAN's structures and spins, at each charge within 0.5 eV of the lowest in r²SCAN. HSE06's and rev-vdW-DF2's formation energies haven't been checked against measurements. HSE06's value rests on elemental Ru and Ti, and a hybrid is poorly suited to a metal with partly filled d bands.", "r²SCAN": {"program": "VASP, shifted towards our DFT code", "charge": 1, "energy_eV": 6.84}, "HSE06": {"program": "our DFT code", "charge": 1, "energy_eV": 6.83, "by_charge_with_fermi_level_at_valence_band_top_eV": {"+4": 2.8, "+3": 3.22, "+2": 4.09, "+1": 5.0, "0": 7.28, "−1": 10.32, "−2": 13.99}}, "rev-vdW-DF2": {"program": "VASP, shifted towards our DFT code", "charge": 1, "energy_eV": 6.93}, "agreement": {"on_the_sign": "they agree", "spread_eV": 0.1, "spread_as_percent_of_the_mean_size": 1}}, "explaining_quantities": {"about": "These are for the first supercell, and the charges that came out stable, except those whose energy is only an estimate. Each functional relaxes from the last one's structure, and stops once it's predicted to gain under 8 meV more (16 in r²SCAN, after its first step), so distances may be a few hundredths of an Å off its own minimum, or still the last one's. One k-point can split bonds that should be equal, by as much as 6% for a soft centre in a narrow gap, and so a splitting of that size doesn't show a real distortion. A guest's move off its site may be false too. Orbitals are Kohn–Sham ones at the supercell's one k-point, which misses the band edges, and count from that functional's own valence-band top with no correction for the cell's charge, so they aren't transition levels. The nearest atoms needn't all be bonded.", "host_band_edges_on_r²SCAN's_structure_with_the_mean_potentials_aligned": {"r²SCAN": {"valence_band_top_eV": 0.0, "conduction_band_bottom_eV": 2.51}, "HSE06": {"valence_band_top_eV": -0.63, "conduction_band_bottom_eV": 3.0}}, "host_static_permittivity_in_r²SCAN_principal_values": [27.2, 58.1, 58.1], "r²SCAN": {"moments_and_shares": "within VASP's atomic spheres", "nearest_atoms_of_the_replaced_atom_Å": {"O": [1.93, 1.93, 1.93, 1.93, 1.99, 1.99]}, "by_charge": {"+4": {"no_atom_moved_in_this_functional": true, "nearest_atoms_Å": {"O": [1.82, 1.82, 1.82, 1.83, 1.91, 1.91]}, "guest_off_its_site_Å": 0.01, "largest_move_of_a_host_atom_Å": 0.14, "the_cell's_moment_μB": 0, "highest_filled_orbital": {"eV": -0.13, "percent_on_the_guest": 0}, "lowest_empty_orbital": {"eV": 0.59, "percent_on_the_guest": 47}}, "+3": {"no_atom_moved_in_this_functional": true, "nearest_atoms_Å": {"O": [1.8, 1.81, 1.86, 1.89, 1.89, 2.0]}, "guest_off_its_site_Å": 0.08, "largest_move_of_a_host_atom_Å": 0.16, "the_cell's_moment_μB": 1, "moment_on_the_guest_μB": 0.67, "highest_filled_orbital": {"eV": 0.05, "percent_on_the_guest": 34}, "lowest_empty_orbital": {"eV": 0.78, "percent_on_the_guest": 48}}, "+2": {"no_atom_moved_in_this_functional": true, "nearest_atoms_Å": {"O": [1.87, 1.88, 1.88, 1.89, 1.95, 1.95]}, "guest_off_its_site_Å": 0.01, "largest_move_of_a_host_atom_Å": 0.09, "the_cell's_moment_μB": 2, "moment_on_the_guest_μB": 1.37, "highest_filled_orbital": {"eV": 0.29, "percent_on_the_guest": 42}, "lowest_empty_orbital": {"eV": 0.78, "percent_on_the_guest": 47}}, "+1": {"no_atom_moved_in_this_functional": true, "nearest_atoms_Å": {"O": [1.93, 1.93, 1.93, 1.93, 1.94, 1.94]}, "guest_off_its_site_Å": 0.0, "largest_move_of_a_host_atom_Å": 0.05, "the_cell's_moment_μB": 3, "moment_on_the_guest_μB": 2.04, "highest_filled_orbital": {"eV": 0.41, "percent_on_the_guest": 43}, "lowest_empty_orbital": {"eV": 2.0, "percent_on_the_guest": 58}}, "0": {"nearest_atoms_Å": {"O": [1.95, 1.95, 1.98, 1.98, 1.98, 1.98]}, "guest_off_its_site_Å": 0.0, "largest_move_of_a_host_atom_Å": 0.06, "the_cell's_moment_μB": 2, "moment_on_the_guest_μB": 1.54, "highest_filled_orbital": {"eV": 1.73, "percent_on_the_guest": 63}, "lowest_empty_orbital": {"eV": 2.43, "percent_on_the_guest": 69}}, "-1": {"nearest_atoms_Å": {"O": [1.97, 1.98, 1.99, 2.01, 2.01, 2.06]}, "guest_off_its_site_Å": 0.05, "largest_move_of_a_host_atom_Å": 0.09, "the_cell's_moment_μB": 1, "moment_on_the_guest_μB": 0.86, "highest_filled_orbital": {"eV": 2.22, "percent_on_the_guest": 73}, "lowest_empty_orbital": {"eV": 2.94, "percent_on_the_guest": 39}}, "-2": {"nearest_atoms_Å": {"O": [2.0, 2.0, 2.03, 2.03, 2.04, 2.14]}, "guest_off_its_site_Å": 0.16, "largest_move_of_a_host_atom_Å": 0.31, "the_cell's_moment_μB": 0, "highest_filled_orbital": {"eV": 2.2, "percent_on_the_guest": 74}, "lowest_empty_orbital": {"eV": 2.98, "percent_on_the_guest": 0}}}}, "HSE06": {"moments_and_shares": "Hirshfeld's and Voronoi's, in our DFT code", "nearest_atoms_of_the_replaced_atom_Å": {"O": [1.94, 1.94, 1.93, 1.93, 1.98, 1.98]}, "by_charge": {"+4": {"nearest_atoms_Å": {"O": [1.78, 1.78, 1.79, 1.79, 1.91, 1.92]}, "guest_off_its_site_Å": 0.0, "largest_move_of_a_host_atom_Å": 0.18, "the_cell's_moment_μB": 0, "highest_filled_orbital": {"eV": -0.12, "percent_on_the_guest": 0}, "lowest_empty_orbital": {"eV": 1.7, "percent_on_the_guest": 40}}, "+3": {"nearest_atoms_Å": {"O": [1.77, 1.77, 1.83, 1.88, 1.88, 2.01]}, "guest_off_its_site_Å": 0.1, "largest_move_of_a_host_atom_Å": 0.2, "the_cell's_moment_μB": 1, "moment_on_the_guest_μB": 0.63, "highest_filled_orbital": {"eV": -0.07, "percent_on_the_guest": 10}, "lowest_empty_orbital": {"eV": 1.85, "percent_on_the_guest": 42}}, "+2": {"nearest_atoms_Å": {"O": [1.85, 1.86, 1.87, 1.87, 1.93, 1.93]}, "guest_off_its_site_Å": 0.01, "largest_move_of_a_host_atom_Å": 0.11, "the_cell's_moment_μB": 2, "moment_on_the_guest_μB": 1.31, "highest_filled_orbital": {"eV": 0.23, "percent_on_the_guest": 30}, "lowest_empty_orbital": {"eV": 1.9, "percent_on_the_guest": 42}}, "+1": {"nearest_atoms_Å": {"O": [1.92, 1.93, 1.93, 1.93, 1.93, 1.93]}, "guest_off_its_site_Å": 0.0, "largest_move_of_a_host_atom_Å": 0.05, "the_cell's_moment_μB": 3, "moment_on_the_guest_μB": 2.03, "highest_filled_orbital": {"eV": 0.24, "percent_on_the_guest": 30}, "lowest_empty_orbital": {"eV": 3.11, "percent_on_the_guest": 51}}, "0": {"nearest_atoms_Å": {"O": [1.93, 1.94, 1.98, 1.98, 1.99, 1.99]}, "guest_off_its_site_Å": 0.01, "largest_move_of_a_host_atom_Å": 0.06, "the_cell's_moment_μB": 2, "moment_on_the_guest_μB": 1.5, "highest_filled_orbital": {"eV": 1.51, "percent_on_the_guest": 55}, "lowest_empty_orbital": {"eV": 3.83, "percent_on_the_guest": 59}}, "-1": {"nearest_atoms_Å": {"O": [1.97, 1.99, 2.0, 2.03, 2.03, 2.07]}, "guest_off_its_site_Å": 0.04, "largest_move_of_a_host_atom_Å": 0.11, "the_cell's_moment_μB": 1, "moment_on_the_guest_μB": 0.8, "highest_filled_orbital": {"eV": 2.13, "percent_on_the_guest": 63}, "lowest_empty_orbital": {"eV": 4.17, "percent_on_the_guest": 0}}, "-2": {"nearest_atoms_Å": {"O": [2.02, 2.03, 2.06, 2.06, 2.06, 2.12]}, "guest_off_its_site_Å": 0.15, "largest_move_of_a_host_atom_Å": 0.3, "the_cell's_moment_μB": 0, "highest_filled_orbital": {"eV": 2.32, "percent_on_the_guest": 65}, "lowest_empty_orbital": {"eV": 4.18, "percent_on_the_guest": 0}}}}, "DD-RSH-CAM": {"moments_and_shares": "Hirshfeld's and Voronoi's, in our DFT code", "nearest_atoms_of_the_replaced_atom_Å": {"O": [1.94, 1.94, 1.94, 1.94, 1.96, 1.96]}, "by_charge": {"+4": {"nearest_atoms_Å": {"O": [1.75, 1.75, 1.76, 1.76, 1.92, 1.92]}, "guest_off_its_site_Å": 0.0, "largest_move_of_a_host_atom_Å": 0.21, "the_cell's_moment_μB": 0, "highest_filled_orbital": {"eV": -0.11, "percent_on_the_guest": 0}, "lowest_empty_orbital": {"eV": 2.38, "percent_on_the_guest": 43}}, "+3": {"nearest_atoms_Å": {"O": [1.81, 1.87, 1.93, 1.94, 1.97, 1.98]}, "guest_off_its_site_Å": 0.1, "largest_move_of_a_host_atom_Å": 0.28, "the_cell's_moment_μB": 1, "moment_on_the_guest_μB": 1.91, "highest_filled_orbital": {"eV": -0.04, "percent_on_the_guest": 1}, "lowest_empty_orbital": {"eV": 3.2, "percent_on_the_guest": 7}}, "+2": {"nearest_atoms_Å": {"O": [1.85, 1.91, 1.91, 1.92, 1.92, 1.95]}, "guest_off_its_site_Å": 0.09, "largest_move_of_a_host_atom_Å": 0.25, "the_cell's_moment_μB": 2, "moment_on_the_guest_μB": 2.02, "highest_filled_orbital": {"eV": -0.06, "percent_on_the_guest": 0}, "lowest_empty_orbital": {"eV": 3.38, "percent_on_the_guest": 6}}, "+1": {"nearest_atoms_Å": {"O": [1.92, 1.92, 1.92, 1.92, 1.93, 1.93]}, "guest_off_its_site_Å": 0.0, "largest_move_of_a_host_atom_Å": 0.05, "the_cell's_moment_μB": 3, "moment_on_the_guest_μB": 2.15, "highest_filled_orbital": {"eV": -0.03, "percent_on_the_guest": 0}, "lowest_empty_orbital": {"eV": 4.03, "percent_on_the_guest": 53}}, "0": {"nearest_atoms_Å": {"O": [1.93, 1.93, 1.99, 1.99, 1.99, 1.99]}, "guest_off_its_site_Å": 0.0, "largest_move_of_a_host_atom_Å": 0.06, "the_cell's_moment_μB": 2, "moment_on_the_guest_μB": 1.57, "highest_filled_orbital": {"eV": 1.39, "percent_on_the_guest": 54}, "lowest_empty_orbital": {"eV": 4.87, "percent_on_the_guest": 59}}, "-1": {"nearest_atoms_Å": {"O": [1.97, 2.01, 2.01, 2.05, 2.05, 2.07]}, "guest_off_its_site_Å": 0.04, "largest_move_of_a_host_atom_Å": 0.12, "the_cell's_moment_μB": 1, "moment_on_the_guest_μB": 0.83, "highest_filled_orbital": {"eV": 2.06, "percent_on_the_guest": 65}, "lowest_empty_orbital": {"eV": 5.16, "percent_on_the_guest": 0}}, "-2": {"nearest_atoms_Å": {"O": [2.06, 2.06, 2.06, 2.07, 2.1, 2.11]}, "guest_off_its_site_Å": 0.04, "largest_move_of_a_host_atom_Å": 0.18, "the_cell's_moment_μB": 0, "highest_filled_orbital": {"eV": 2.65, "percent_on_the_guest": 70}, "lowest_empty_orbital": {"eV": 5.17, "percent_on_the_guest": 0}}}}}, "structure": {"host": {"relaxed_in": "r²SCAN", "relaxed_by": "our DFT code", "origin_choice": 2, "cell": {"a": 3.778, "c": 9.58}, "sites": [["Ti", "4a", 0, 0.75, 0.125], ["O", "8e", 0, 0.25, 0.0823]], "starting_structure": "a measured one from the Crystallography Open Database"}, "defect_in_r²SCAN": {"supercell_vectors_Å": [[0.0, 0.0, 9.58], [-7.555, 7.555, 0.0], [-9.444, -1.889, 4.79]], "the_16_nearest_atoms_from_the_guest_by_charge_Å": {"+4": [["O", -1.78, 0.0, 0.37], ["O", 0.02, 1.78, -0.37], ["O", 1.78, -0.04, 0.37], ["O", 0.0, -1.79, -0.37], ["O", 0.01, -0.01, -1.91], ["O", 0.0, -0.01, 1.91], ["Ti", -0.02, 1.97, -2.48], ["Ti", -1.97, 0.01, 2.49], ["Ti", 0.03, -1.99, -2.48], ["Ti", 1.98, -0.04, 2.49], ["O", 1.89, 1.79, -2.8], ["O", -1.79, -1.89, 2.8], ["O", -1.88, 1.82, -2.79], ["O", 1.83, 1.87, 2.8], ["O", -1.88, -1.85, -2.8], ["O", -1.83, 1.88, 2.81]], "+3": [["O", 0.02, 1.76, -0.4], ["O", 0.0, -1.76, -0.4], ["O", 0.0, -0.01, 1.86], ["O", -1.87, 0.0, 0.31], ["O", 1.87, -0.02, 0.31], ["O", 0.0, -0.01, -2.0], ["Ti", -2.01, 0.01, 2.37], ["Ti", 2.01, -0.03, 2.36], ["Ti", -0.02, 1.9, -2.56], ["Ti", 0.03, -1.91, -2.55], ["O", -1.85, 1.88, 2.71], ["O", -1.83, -1.9, 2.72], ["O", 1.85, 1.88, 2.72], ["O", 1.86, -1.9, 2.71], ["Ti", -3.86, 0.01, -0.13], ["Ti", 3.86, -0.02, -0.13]], "+2": [["O", 1.84, -0.01, 0.33], ["O", -0.01, 1.85, -0.33], ["O", -1.85, -0.01, 0.34], ["O", -0.01, -1.86, -0.33], ["O", 0.0, -0.01, -1.95], ["O", 0.0, 0.0, 1.95], ["Ti", -0.01, 1.92, -2.43], ["Ti", 0.01, -1.94, -2.43], ["Ti", -1.93, 0.0, 2.43], ["Ti", 1.93, -0.02, 2.44], ["Ti", -0.01, 3.84, 0.04], ["Ti", 0.0, -3.84, 0.04], ["Ti", -3.84, 0.0, -0.03], ["Ti", 3.84, -0.01, -0.03], ["O", -1.89, 1.86, -2.8], ["O", 1.89, 1.85, -2.8]], "+1": [["O", 0.01, 1.89, -0.36], ["O", -1.89, -0.01, 0.36], ["O", 0.01, -1.9, -0.37], ["O", 1.9, 0.0, 0.36], ["O", 0.0, 0.0, -1.94], ["O", 0.0, 0.0, 1.94], ["Ti", -1.93, 0.0, 2.41], ["Ti", 0.0, 1.93, -2.42], ["Ti", 1.94, -0.02, 2.41], ["Ti", 0.01, -1.94, -2.41], ["Ti", 0.0, 3.8, 0.03], ["Ti", -3.8, 0.0, -0.04], ["Ti", 0.0, -3.8, 0.03], ["Ti", 3.8, 0.0, -0.03], ["O", -1.87, 1.88, 2.8], ["O", -1.88, 1.86, -2.8]], "0": [["O", 0.0, 0.0, 1.95], ["O", 0.0, 0.0, -1.95], ["O", 0.0, 1.94, -0.4], ["O", -1.94, -0.01, 0.39], ["O", 0.0, -1.94, -0.4], ["O", 1.94, 0.0, 0.39], ["Ti", 1.93, -0.01, 2.39], ["Ti", -1.93, 0.0, 2.39], ["Ti", 0.01, -1.93, -2.4], ["Ti", 0.0, 1.93, -2.4], ["Ti", 0.0, 3.78, 0.02], ["Ti", -3.78, 0.0, -0.03], ["Ti", 0.0, -3.78, 0.01], ["Ti", 3.78, 0.0, -0.02], ["O", -1.88, 1.89, 2.8], ["O", -1.88, -1.89, 2.79]], "-1": [["O", 0.0, 1.93, -0.42], ["O", 0.0, -1.93, -0.43], ["O", 0.0, 0.0, 1.99], ["O", -1.98, 0.0, 0.36], ["O", 1.98, 0.01, 0.36], ["O", 0.0, 0.0, -2.06], ["Ti", -1.92, 0.0, 2.33], ["Ti", 1.92, 0.0, 2.34], ["Ti", 0.0, 1.87, -2.43], ["Ti", 0.01, -1.88, -2.43], ["Ti", -0.01, -3.76, -0.04], ["Ti", 0.0, 3.76, -0.04], ["Ti", 3.78, 0.01, -0.06], ["Ti", -3.78, 0.0, -0.06], ["O", -1.89, 1.89, 2.75], ["O", -1.9, -1.89, 2.75]], "-2": [["O", -1.99, 0.0, 0.15], ["O", 1.99, 0.02, 0.16], ["O", 0.0, 1.97, -0.5], ["O", 0.0, -1.97, -0.5], ["O", 0.0, 0.0, -2.04], ["O", 0.01, 0.03, 2.14], ["Ti", -1.84, -0.01, 2.1], ["Ti", 1.86, 0.0, 2.11], ["Ti", 0.0, 1.86, -2.5], ["Ti", 0.01, -1.88, -2.5], ["O", -1.9, -1.88, 2.59], ["O", 1.9, -1.89, 2.6], ["O", -1.9, 1.89, 2.6], ["O", 1.93, 1.89, 2.6], ["Ti", -0.01, -3.78, -0.14], ["Ti", 0.0, 3.79, -0.14]]}}}, "notes": {"on all the methods": ["Charges from +4 to −4 were calculated, in a supercell of 72 atoms whose images lie 9.6 Å apart. There, at one mean-value k-point, away from Γ, VASP relaxed 71 defect structures with PBEsol, and then, with r²SCAN, the best at each charge that the defect held. A relaxation stops, often at its first step in the second functional, once it is predicted to gain under 4 meV more in the first or 8 meV in the second (16 after its first step), and that gain is counted. One that runs out of steps may have up to 50 meV left. The size correction (after Kumagai and Oba) uses a static permittivity of 27 to 58 by axis. Of the structures in PBEsol, 36 began from random distortions, at charges of +4, +3, +2, +1, 0, −1 and −2. Where PBEsol left other forms near the best there, the lowest few were relaxed in r²SCAN too. Last, two in PBEsol began from the best structure of a nearby charge. That stage found no clearly lower state that is counted.", "Only the nearest neighbours are listed, so longer bonds may be left out.", "Every value leaves out spin–orbit coupling, which in r²SCAN hardly changes the host's gap.", "The host was relaxed with its symmetry kept. On a coarser k-mesh that both codes took, VASP's gap with the supercell's PAW files differs from our DFT code's in HSE06 by −0.082 eV (−2.3%), and in DD-RSH-CAM by −0.095 eV (−2.1%). The conduction-band bottom is set by our DFT code's gap, so depths below it from VASP's cells would change by as much against VASP's own.", "DD-RSH-CAM's share of exact exchange comes from the electronic permittivity in r²SCAN, and wasn't made self-consistent. Fitted to the screening in the random-phase approximation on r²SCAN's bands, its inverse range is 1.39 Å⁻¹.", "The search can still miss a lower structure. In 91 settled defects of a random sample, twelve further random starting structures at each charge that they held lowered the least energy at some Fermi level by over 0.1 eV in 11, in r²SCAN's first supercell. The median of those falls was 0.4 eV (17% of the gap), and the largest 1.9 eV. Counting unstable charges too, 27 of 424 states fell by over 0.1 eV. This record's values include no such further random structures.", "To scale any error here, 0.1 eV is 2.8% of this crystal's gap in HSE06. The tests and other runs of ours that the methods' notes cite mostly used earlier builds of the programs."], "on r²SCAN": ["Aligned by the mean electrostatic potential, HSE06's valence-band top lies 0.63 eV below r²SCAN's, and its conduction-band bottom 0.49 eV above r²SCAN's, whose gap is 2.51 eV with the supercell's settings. Unless it is said below, a deep level stays put while those edges move, so its depth changes by that edge's shift.", "With r²SCAN, VASP also relaxed the states that are stable or nearly so in a larger supercell, of 144 atoms whose images lie 12.2 Å apart, and corrected them likewise. That changed their energies by +0.16 eV at +4, +0.12 eV at +3, +0.05 eV at +2, +0.01 eV at +1, −0.01 eV at 0, −0.01 eV at −1 and +0.02 eV at −2. The results include those changes, while the structures and the relaxation that follows a capture are the first cell's. Any other charge takes the change of the nearest one that was repeated. Counting from the valence-band top, the first cell alone gave (+4/+3) at 0.71 eV; (+3/+2) at 1.04 eV; (+2/+1) at 1.13 eV; (+1/0) at 2.47 eV; (0/−1) at 2.99 eV; (−1/−2) at 3.34 eV.", "At a charge of −2, it has 6 O at 2.00 to 2.14 Å, where Ti had 6 O at 1.93 to 1.99 Å. At a charge of −1, with one unpaired electron and 79% of the atoms' spin on one Ru, it has 6 O at 1.97 to 2.06 Å, where Ti had 6 O at 1.93 to 1.99 Å. At a charge of 0, with two unpaired electrons and 78% of the atoms' spin on one Ru, it has 6 O at 1.95 to 1.98 Å, where Ti had 6 O at 1.93 to 1.99 Å. At a charge of +1, with three unpaired electrons and 71% of the atoms' spin on one Ru, it has 6 O at 1.93 Å, where Ti had 6 O at 1.93 to 1.99 Å. At a charge of +2, with two unpaired electrons and 68% of the atoms' spin on one Ru, it has 6 O at 1.87 to 1.95 Å, where Ti had 6 O at 1.93 to 1.99 Å.", "At a charge of 0 the defect can capture a hole from the valence-band top, which frees 2.44 eV. The atoms then move, by 0.7 amu^½ Å in mass-weighted distance, and give 0.62 eV to phonons, so the emission peaks at 1.82 eV. Of that relaxation, 0.30 eV is the correction for the cell's size, mostly for the ions' polarisation beyond it. The motion and its forces are only those within the cell. By the forces that set off that motion, the phonons' mean energy is 90 meV, and so the Huang–Rhys factor is 6.9. That makes the band 0.56 eV wide at half its height in the cold, and 0.58 eV at 300 K. The two states' parabolas cross 1.3 eV up, which is the classical barrier to capture without light. Any error in HSE06's gap passes into these energies. Stiff modes rule the phonons' mean energy, so the Huang–Rhys factor is a lower bound. This isn't the light of a transition within Ru's own d or f shells, which wasn't calculated. The hole is taken from its band's edge, though by this method it first traps itself in this crystal, by 0.35 eV, which would lower the zero-phonon line by as much. In our tests of an earlier version of this method in GaN, emission peaks were 0.15 to 0.9 eV too low, or 4 to 26% of its gap.", "Where Ru has a partly filled d or f shell, its levels are less sure, since r²SCAN misplaces such a shell. That near the conduction-band bottom, and at so high a charge, (−1/−2) may not lie in the gap at all, given the error of the correction for the cell's size.", "O₂ is taken as no richer than at 1000 K and 1 bar, and all else is at 0 K. With the Fermi level less than 1.39 eV above the valence-band top its energy is below zero, so it would form until it had pushed the Fermi level back.", "The level (−1/−2) lies inside r²SCAN's own conduction band, and would leave the gap if it moved with that edge to HSE06's. The charge +2 is stable by only 0.06 eV, which is within this method's error, so it may not be stable at all. Its structure at a charge of +4 and +3 isn't described here, and may differ by bonds that are broken or made. In such a compound of Ti, HSE06's gap may be too wide as well as too narrow, and the levels' depths err with it. The edges' error also passes into the formation energies of charged states, and of those with a shallow or localised carrier.", "The chemical potentials rest on energies at 0 K in r²SCAN, by our DFT code, of the elements, the host and any competing phases, each relaxed within its symmetry and searched for lower magnetic states in small cells. Those phases were picked from lists of known and predicted crystals by earlier calculations and learned potentials' estimates, so one may have been missed. Unmeasured cells that seem to be only the host with a little of the guest weren't counted.", "The formation energy depends only on the difference between the two chemical potentials, and other pairs may give the same.", "No charge more positive than +4 was calculated, though it may reach one, so a level may be missing, and the formation energy too high."], "on HSE06": ["Our DFT code then relaxed the perfect cell and ten of the defect's structures in HSE06, on the same lattice. The perfect cell's atoms moved by up to 0.01 Å, which gained 0.06 eV, and the defect's structures were given the same moves beforehand. The valence-band top and the gap of 3.67 eV are HSE06's by our DFT code for the crystal's own cell, whose atoms were relaxed likewise, but on a k-mesh and with its symmetry kept. That widened the gap by 0.04 eV.", "At each structure's end our DFT code searched for a lower electronic state, with the net spin free. The atoms were held in that search, so it can miss a state that is lower only once they have moved. For the states that count it found none more than 0.03 eV lower.", "At a charge of +3 the defect was also relaxed from the structure and spin that it has in DD-RSH-CAM, which gave no clearly lower state that it holds tightly. At a charge of +2 the defect was also relaxed from the structure and spin that it has in DD-RSH-CAM, which gave no clearly lower state that it holds tightly. At a charge of −2 the defect was also relaxed from the structure and spin that it has in DD-RSH-CAM, which gave no clearly lower state that it holds tightly.", "With r²SCAN, VASP also relaxed the states that are stable or nearly so in a larger supercell, of 144 atoms whose images lie 12.2 Å apart, and corrected them likewise. That changed their energies by +0.16 eV at +4, +0.12 eV at +3, +0.05 eV at +2, +0.01 eV at +1, −0.01 eV at 0, −0.01 eV at −1 and +0.02 eV at −2. HSE06 wasn't run in that cell, and its energies at those charges are given the same changes. Any other charge takes the change of the nearest one that was repeated.", "As the Fermi level rises through the gap, the defect's charge goes from +4 to +3, then +2, then +1, then 0, then −1, then −2. (+4/+3) lies 0.42 eV above the valence-band top and 3.25 eV below the conduction-band bottom. (+3/+2) lies 0.87 eV above the valence-band top and 2.80 eV below the conduction-band bottom. (+2/+1) lies 0.90 eV above the valence-band top and 2.77 eV below the conduction-band bottom. (+1/0) lies 2.28 eV above the valence-band top and 1.39 eV below the conduction-band bottom. (0/−1) lies 3.04 eV above the valence-band top and 0.63 eV below the conduction-band bottom. (−1/−2) lies 3.67 eV above the valence-band top and 0.00 eV below the conduction-band bottom.", "Counting from the valence-band top, the study from r²SCAN's energies, in HSE06's gap of 3.63 eV on r²SCAN's structure, has (+4/+3) at 0.67 eV; (+3/+2) at 0.98 eV; (+2/+1) at 1.09 eV; (+1/0) at 2.44 eV; (0/−1) at 3.00 eV; (−1/−2) at 3.36 eV.", "At a charge of −2, it has 6 O at 2.02 to 2.12 Å, where Ti had 6 O at 1.94 to 1.97 Å. At a charge of −1, with one unpaired electron and 78% of the atoms' spin on one Ru, it has 6 O at 1.97 to 2.07 Å, where Ti had 6 O at 1.94 to 1.97 Å. At a charge of 0, with two unpaired electrons and 74% of the atoms' spin on one Ru, it has 6 O at 1.93 to 1.99 Å, where Ti had 6 O at 1.94 to 1.97 Å. At a charge of +1, with three unpaired electrons and 67% of the atoms' spin on one Ru, it has 6 O at 1.93 Å, where Ti had 6 O at 1.94 to 1.97 Å. At a charge of +2, with two unpaired electrons and 64% of the atoms' spin on one Ru, it has 6 O at 1.85 to 1.93 Å, where Ti had 6 O at 1.94 to 1.97 Å.", "The defect's own relaxation in HSE06 gained 0.19 eV at +4, 0.09 eV at +3, 0.03 eV at +2, 0.01 eV at +1, 0.01 eV at 0, 0.03 eV at −1 and 0.08 eV at −2.", "At a charge of 0 the defect can capture a hole from the valence-band top, which frees 2.28 eV. The atoms then move, by 0.9 amu^½ Å in mass-weighted distance, and give 0.76 eV to phonons, so the emission peaks at 1.52 eV. Of that relaxation, 0.33 eV is the correction for the cell's size, mostly for the ions' polarisation beyond it. The motion and its forces are only those within the cell. By the forces that set off that motion, the phonons' mean energy is 90 meV, and so the Huang–Rhys factor is 8.5. That makes the band 0.61 eV wide at half its height in the cold, and 0.63 eV at 300 K. The two states' parabolas cross 0.76 eV up, which is the classical barrier to capture without light. Any error in HSE06's gap passes into these energies. Stiff modes rule the phonons' mean energy, so the Huang–Rhys factor is a lower bound. This isn't the light of a transition within Ru's own d or f shells, which wasn't calculated. This hybrid's light, as it's calculated here, wasn't checked against measurement.", "Where Ru has a partly filled d or f shell, its levels are less sure, since its starting structures and spins come from semilocal functionals, and a hybrid too can misplace such a shell. That near the conduction-band bottom, and at so high a charge, (−1/−2) may not lie in the gap at all, given the error of the correction for the cell's size.", "The charge +2 is stable by only 0.02 eV, which is within this method's error, so it may not be stable at all. In such a compound of Ti, HSE06's gap may be too wide as well as too narrow, and the levels' depths err with it."], "on DD-RSH-CAM": ["Our DFT code then relaxed the perfect cell and ten of the defect's structures in DD-RSH-CAM, on the same lattice. The perfect cell's atoms moved by up to 0.02 Å, which gained 0.19 eV, and the defect's structures were given the same moves beforehand. The valence-band top and the gap of 4.66 eV are DD-RSH-CAM's by our DFT code for the crystal's own cell, whose atoms were relaxed likewise, but on a k-mesh and with its symmetry kept. That widened the gap by 0.09 eV. DD-RSH-CAM's share of exact exchange falls from 100% at short range to 17% at long range, which is the inverse of the crystal's electronic permittivity, and is half way between at 0.3 Å. Where a band edge is made of d levels whose shell isn't full, DD-RSH-CAM's gap can be far too wide: by 1 to 3 eV in the monoxides from MnO to NiO (Liu et al., 2020, J. Phys.: Condens. Matter 32, 015502). In our tests it is 0.7 eV too wide in TiO₂, whose shell is empty, and in LiCoO₂, whose cobalt has no moment, it is 6.5 eV where HSE06 gives 4.2.", "At each structure's end our DFT code searched for a lower electronic state, with the net spin free. The atoms were held in that search, so it can miss a state that is lower only once they have moved. For the states that count it found none more than 0.03 eV lower.", "At a charge of +3 the defect was also relaxed from the structure and spin that it has in HSE06, which gave no clearly lower state that it holds tightly. At a charge of +2 the defect was also relaxed from the structure and spin that it has in HSE06, which gave no clearly lower state that it holds tightly. At a charge of −2 the defect was also relaxed from the structure and spin that it has in HSE06, which gave no clearly lower state that it holds tightly.", "With r²SCAN, VASP also relaxed the states that are stable or nearly so in a larger supercell, of 144 atoms whose images lie 12.2 Å apart, and corrected them likewise. That changed their energies by +0.16 eV at +4, +0.12 eV at +3, +0.05 eV at +2, +0.01 eV at +1, −0.01 eV at 0, −0.01 eV at −1 and +0.02 eV at −2. DD-RSH-CAM wasn't run in that cell, and its energies at those charges are given the same changes. Any other charge takes the change of the nearest one that was repeated.", "As the Fermi level rises through the gap, the defect's charge goes from +4 to +3, then +2, then +1, then 0, then −1, then −2. (+4/+3) lies 0.17 eV above the valence-band top and 4.49 eV below the conduction-band bottom. (+3/+2) lies 1.04 eV above the valence-band top and 3.62 eV below the conduction-band bottom. (+2/+1) lies 1.24 eV above the valence-band top and 3.42 eV below the conduction-band bottom. (+1/0) lies 2.67 eV above the valence-band top and 1.99 eV below the conduction-band bottom. (0/−1) lies 3.54 eV above the valence-band top and 1.12 eV below the conduction-band bottom. (−1/−2) lies 4.33 eV above the valence-band top and 0.33 eV below the conduction-band bottom.", "Counting from the valence-band top, the study from r²SCAN's energies, in HSE06's gap of 3.6 eV, has (+4/+3) at 0.67 eV; (+3/+2) at 0.98 eV; (+2/+1) at 1.09 eV; (+1/0) at 2.44 eV; (0/−1) at 3.00 eV; (−1/−2) at 3.36 eV. That puts (+4/+3) 2.96 eV, (+3/+2) 2.65 eV, (+2/+1) 2.54 eV, (+1/0) 1.19 eV, (0/−1) 0.63 eV and (−1/−2) 0.27 eV below HSE06's conduction-band bottom.", "At a charge of −2, it has 6 O at 2.06 to 2.11 Å, where Ti had 6 O at 1.94 to 1.96 Å. At a charge of −1, with one unpaired electron and 80% of the atoms' spin on one Ru, it has 6 O at 1.97 to 2.07 Å, where Ti had 6 O at 1.94 to 1.96 Å. At a charge of 0, with two unpaired electrons and 78% of the atoms' spin on one Ru, it has 6 O at 1.93 to 1.99 Å, where Ti had 6 O at 1.94 to 1.96 Å. At a charge of +1, with three unpaired electrons and 71% of the atoms' spin on one Ru, it has 6 O at 1.92 Å, where Ti had 6 O at 1.94 to 1.96 Å. At a charge of +2, with two unpaired electrons and 75% of the atoms' spin on one Ru and one O, it has 6 O at 1.85 to 1.95 Å, where Ti had 6 O at 1.94 to 1.96 Å.", "The defect's own relaxation in DD-RSH-CAM gained 0.39 eV at +4, 0.62 eV at +3, 0.44 eV at +2, 0.01 eV at +1, 0.02 eV at 0, 0.07 eV at −1 and 0.29 eV at −2.", "At a charge of 0 the defect can capture a hole from the valence-band top, which frees 2.67 eV. The atoms then move, by 0.9 amu^½ Å in mass-weighted distance, and give 0.83 eV to phonons, so the emission peaks at 1.84 eV. Of that relaxation, 0.34 eV is the correction for the cell's size, mostly for the ions' polarisation beyond it. The motion and its forces are only those within the cell. By the forces that set off that motion, the phonons' mean energy is 91 meV, and so the Huang–Rhys factor is 9.1. That makes the band 0.65 eV wide at half its height in the cold, and 0.67 eV at 300 K. The two states' parabolas cross 1.0 eV up, which is the classical barrier to capture without light. Any error in DD-RSH-CAM's gap passes into these energies. Stiff modes rule the phonons' mean energy, so the Huang–Rhys factor is a lower bound. This isn't the light of a transition within Ru's own d or f shells, which wasn't calculated. This hybrid's light, as it's calculated here, wasn't checked against measurement.", "Where Ru has a partly filled d or f shell, its levels are less sure, since its starting structures and spins come from semilocal functionals, and a hybrid too can misplace such a shell. That near the valence-band top, and at so high a charge, (+4/+3) may not lie in the gap at all, given the error of the correction for the cell's size.", "The charge +2 is stable by only 0.10 eV, which is within this method's error, so it may not be stable at all.", "The search can miss holes that are trapped on separate anions, and the hybrid was given a further start for them only where its notes say so, on one choice of atoms. So a state with several holes may lie lower than any here, by some tenths of an eV or more, which would move or add levels on the valence band's side."]}, "run_times": ["HSE06 single point, with a search for lower states, in our DFT code, 2 runs (72 atoms): 349 to 960 s each on 8 vCPUs (AMD EPYC, Intel Xeon).", "HSE06 relaxation, with a search for lower states, in our DFT code, 11 runs (72 atoms): 170 to 3,880 s each on 8 vCPUs (AMD EPYC, Intel Xeon).", "HSE06 band edges of the host in our DFT code (6 atoms): 8 s on 16 vCPUs (AMD EPYC).", "HSE06 relaxation of the host's own cell in our DFT code (6 atoms): 70 s on 8 vCPUs (Intel Xeon).", "HSE06 band edges of the host in our DFT code (6 atoms): 18 s on 8 vCPUs (AMD EPYC).", "DD-RSH-CAM single point, with a search for lower states, in our DFT code, 2 runs (72 atoms): 396 to 1,529 s each on 8 vCPUs (AMD EPYC, Intel Xeon).", "DD-RSH-CAM relaxation, with a search for lower states, in our DFT code, 11 runs (72 atoms): 197 to 4,151 s each on 8 vCPUs (AMD EPYC, Intel Xeon).", "DD-RSH-CAM band edges of the host in our DFT code (6 atoms): 13 s on 16 vCPUs (AMD EPYC).", "DD-RSH-CAM relaxation of the host's own cell in our DFT code (6 atoms): 35 s on 8 vCPUs (AMD EPYC).", "DD-RSH-CAM band edges of the host in our DFT code (6 atoms): 32 s on 8 vCPUs (AMD EPYC).", "HSE06 single point of a reference in our DFT code, 2 runs (2 atoms): 37 to 45 s each on 8 vCPUs (AMD EPYC).", "r²SCAN single point, with a search for lower states, in our DFT code, 8 runs (72 atoms): 30 to 290 s each on 8 vCPUs (AMD EPYC, Intel Xeon).", "r²SCAN single point of a reference in our DFT code, 2 runs (2 atoms): 6 to 10 s each on 8 vCPUs (AMD EPYC).", "G₀W₀ of the host in our DFT code (6 atoms): 8 s on 16 vCPUs (AMD EPYC).", "G₀W₀ of a doped supercell in our DFT code, 2 runs (72 atoms): 67 to 75 s each on 16 vCPUs (AMD EPYC, Intel Xeon)."]}